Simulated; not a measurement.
{"formula": "AgVO3", "space_group": "Cm", "property": "Seebeck coefficient against doping and temperature", "of": {"carriers": "holes"}, "method": {"name": "Boltzmann equation at a constant relaxation time, on r²SCAN's bands with spin–orbit coupling", "program": "The DFT code and BoltzTraP2 26.3.1", "known_error": "In our only tests with gaps over 1 eV in r²SCAN, on three oxides and TiCoSb, whose gaps reach 2.2 eV, it fell short of all 14 measured coefficients, typically by a third. Our checks add no k-points between the lines that a note describes, so a value can occasionally be off by several times what they show, above all where many bands cross near an edge, as in a supercell."}, "notes": ["Each mass is that of one parabolic band with as many holes and the same conductivity or Seebeck coefficient.", "The values without an axis are for grains of all orientations side by side. In so low a symmetry the axes are the conductivity's principal ones, which are found anew at each doping and temperature.", "While one sign of carrier conducts, the coefficient depends on how the relaxation time changes with energy, and not on its length. The second set of values has scattering in proportion to the density of states, which in doped crystals missed measurements by more, nearly always falling short, and sometimes had the wrong sign.", "Doping only moves the Fermi level in the static crystal's bands, which is crude at 10²¹ per cm³. Phonon drag and polarons are left out, and whether the crystal can be so doped or so heated isn't calculated.", "The remaining notes are on the crystal's structure and ground state.", "r²SCAN puts Cu's and Ag's filled d levels too high, so such a compound's gap is typically 0.8 to 1.5 eV too narrow, and can close."], "caution": "Some of these results are doubtful; see the notes after them.", "values": {"net_doping_per_cm3": [1e+18, 1e+19, 1e+20, 1e+21], "seebeck_coefficient_microvolt_per_K": {"300 K": [763, 565, 366, 160], "600 K": [796, 598, 399, 197], "900 K": [817, 625, 427, 227]}, "seebeck_coefficient_with_scattering_by_density_of_states_microvolt_per_K": {"300 K": [781, 583, 384, 177], "600 K": [801, 603, 404, 199], "900 K": [812, 621, 422, 220]}, "seebeck_coefficient_by_axis_microvolt_per_K": {"best conducting": {"300 K": [752, 553, 354, 146], "600 K": [790, 592, 393, 193], "900 K": [820, 625, 427, 229]}, "second": {"300 K": [781, 583, 384, 179], "600 K": [805, 606, 407, 203], "900 K": [814, 625, 426, 224]}, "third": {"300 K": [758, 559, 360, 155], "600 K": [790, 592, 393, 191], "900 K": [820, 626, 428, 230]}}, "conductivity_over_relaxation_time_1e18_per_ohm_m_s": {"300 K": [0.0036, 0.036, 0.35, 3.5], "600 K": [0.003, 0.03, 0.3, 2.8], "900 K": [0.0025, 0.025, 0.25, 2.4]}, "conductivity_over_relaxation_time_by_axis_1e18_per_ohm_m_s": {"best conducting": {"300 K": [0.0051, 0.051, 0.5, 4.7], "600 K": [0.0039, 0.039, 0.39, 3.6], "900 K": [0.0033, 0.032, 0.32, 3.1]}, "second": {"300 K": [0.0038, 0.038, 0.38, 3.9], "600 K": [0.0036, 0.036, 0.36, 3.5], "900 K": [0.0031, 0.031, 0.31, 3.0]}, "third": {"300 K": [0.0018, 0.018, 0.18, 1.7], "600 K": [0.0014, 0.014, 0.14, 1.3], "900 K": [0.0012, 0.012, 0.12, 1.1]}}, "undoped_seebeck_coefficient_microvolt_per_K": {"900 K": -324}, "undoped_seebeck_coefficient_with_scattering_by_density_of_states_microvolt_per_K": {"900 K": -374}, "undoped_seebeck_coefficient_by_axis_microvolt_per_K": {"best conducting": {"900 K": -542}, "second": {"900 K": -64}, "third": {"900 K": null}}, "undoped_conductivity_over_relaxation_time_1e18_per_ohm_m_s": {"900 K": 0.00028}, "undoped_conductivity_over_relaxation_time_by_axis_1e18_per_ohm_m_s": {"best conducting": {"900 K": 0.00046}, "second": {"900 K": 0.00028}, "third": {"900 K": 0.0001}}, "undoped_carriers_of_each_sign_per_cm3": {"900 K": 4e+16}, "fermi_level_below_the_valence_band_top_eV": {"300 K": [-0.18, -0.12, -0.06, 0.01], "600 K": [-0.4, -0.28, -0.16, -0.03], "900 K": [-0.63, -0.45, -0.27, -0.08]}, "conductivity_mass_in_electron_masses": {"300 K": [7.9, 7.9, 7.9, 8.2], "600 K": [9.5, 9.5, 9.5, 10], "900 K": [11, 11, 11, 12]}, "seebeck_mass_in_electron_masses": {"300 K": [8.1, 8.1, 7.9, 6.7], "600 K": [5.2, 5.2, 5.2, 4.7], "900 K": [4.3, 4.3, 4.3, 4.0]}, "highest_power_factor_over_relaxation_time_1e10_W_per_m_K2_s": {"300 K": 9.1, "600 K": 11, "900 K": 12}, "doping_at_that_power_factor_per_cm3": {"300 K": 7e+20, "600 K": 1e+21, "900 K": 1e+21}, "seebeck_coefficient_at_that_power_factor_microvolt_per_K": {"300 K": 188, "600 K": 197, "900 K": 227}, "gap_of_these_bands_eV": 1.72}, "structure": {"cell": {"a": 18.106, "b": 3.553, "c": 8.012, "beta": 104.64}, "sites": [["Ag", "2a", 0, 0, 0], ["Ag", "2a", 0.0988, 0, 0.7311], ["Ag", "2a", 0.2973, 0, 0.9079], ["Ag", "2a", 0.5508, 0, 0.3697], ["V", "2a", 0.2294, 0, 0.4303], ["V", "2a", 0.4205, 0, 0.6383], ["V", "2a", 0.6772, 0, 0.0944], ["V", "2a", 0.8719, 0, 0.3021], ["O", "2a", 0.1428, 0, 0.4645], ["O", "2a", 0.2005, 0, 0.1529], ["O", "2a", 0.2894, 0, 0.6247], ["O", "2a", 0.3601, 0, 0.3651], ["O", "2a", 0.4279, 0, 0.8517], ["O", "2a", 0.5129, 0, 0.6302], ["O", "2a", 0.5852, 0, 0.104], ["O", "2a", 0.6712, 0, 0.8814], ["O", "2a", 0.7389, 0, 0.3607], ["O", "2a", 0.8126, 0, 0.1024], ["O", "2a", 0.8989, 0, 0.575], ["O", "2a", 0.9587, 0, 0.27]], "relaxed_in": "r²SCAN", "starting_structure": "a calculated one from the Materials Project"}, "ground_state": {"method": "r²SCAN", "program": "dft", "energy_above_hull_meV_per_atom": 0, "magnetic_order": "none"}, "notes_on_the_results": {"notes": ["The holes are so heavy that they may hop rather than move in bands, which the calculation assumes.", "The bands have a gap of 1.72 eV, against a gap of 1.74 eV without spin–orbit coupling.", "Within 0.3 eV of their top, the valence bands have maxima at the zone-boundary point k = (0.5, 0.5, 0) (one valley), at the zone-boundary point k = (0.5, 0.5, −0.5) (one valley, 0.16 eV lower), at the zone-boundary point k = (1, 0, −0.5) (one valley, 0.22 eV lower) and at a point near k = (0.99, 0.31, −0.5) (2 valleys, in one spin–orbit branch, 0.30 eV lower). Here k is in the reciprocal axes of the conventional cell. Valleys with a barrier of under 15 meV between them count as one. Where the coupling parts the spins, a valley that is named for a point may lie beside it. Where two bands cross, the interpolation can make the crossing look like a valley.", "The sums count the calculated bands' states within 1.2 eV of the band edges, with BoltzTraP2's limit on the Fermi function's argument (fd._FD_XMAX) set to 60. For the second set, our script finds the mean squared velocity at each energy in bins of 0.005 meV, on up to eight randomly shifted k-meshes.", "BoltzTraP2 interpolated the bands from 497 k-points that symmetry leaves distinct, and misses further points near the edges by about 1 meV. The crystal's lattice planes lie up to 8.8 Å apart, so each k-point near a band edge was put on a line of 16 across the zone, at right angles to those planes. As a check, the sums were repeated with lines of half as many, and with a Fourier series that is smoother from one line to the next, each time with other random shifts. That changes the given tables of Seebeck coefficients and conductivities by 2% or less, with a coefficient's size taken as at least 86 μV/K and at most 500. Any that it changes by over 5%, or doesn't give, is null, as is an axis's coefficient wherever its conductivity is. So is any mass or power factor that rests on one, or itself changes by over 10%, or whose best doping isn't settled.", "The undoped values hang on the gap, and the coefficient above all on the assumption that electrons and holes have the same relaxation time. At 900 K they hold only for a perfect crystal, since a real one's defects can outnumber so few carriers. At 300 and 600 K so few carriers cross the gap that they aren't given.", "The highest power factor is sought among the dopings of 10¹⁷ to 10²¹ per cm³ that give the coefficient the carriers' own sign, and leave the Fermi level within 0.5 eV of the gap. At 600 and 900 K it is still rising at one of those limits."]}, "run_times": {"this_property": ["r²SCAN+SOC single point with band energies, 4 runs (20 atoms, 60 k-points): from 74 s (bands at 60 k-points) to 4.6 min (bands at 171 k-points) on 16 vCPUs, summing to 12 min.", "BoltzTraP2, band interpolation and Boltzmann transport, 3 runs (20 atoms, 42 bands): from 33 s to 37 s (both of those: 497 irreducible k-points) on 4 vCPUs (AMD EPYC), summing to 1.8 min.", "BoltzTraP2, band interpolation and search for valleys (20 atoms, 42 bands, 162 irreducible k-points): 3 s on 4 vCPUs (AMD EPYC).", "Together these used 3.3 vCPU-hours."]}}